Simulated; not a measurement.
{"material": "monolayer SnS on TiC(100)", "family": "contacts to monolayer semiconductors", "design": {"channel": "SnS", "contact": "TiC", "face": null}, "system": "monolayer SnS on TiC(100)", "channel": "SnS", "contact": "TiC", "contact_structure": "rock salt", "contact_face": "(100)", "method": "One unstrained sheet on a slab of the contact, relaxed in r²SCAN+rVV10 by our DFT code, with 0.1 eV of Gaussian smearing, from a structure that the learned potential PET-MAD had chosen and relaxed. The free sheet's HSE06 band edges, with spin–orbit shifts from r²SCAN in VASP, are placed by the electrostatic potential at the sheet's innermost atoms. The values are the cells' weighted mean.", "check_against_measurements": {"summary": "Against published spectra of 18 monolayers on clean conductors (such as those of Bruix et al.), hole barriers were 0.20 eV off (root mean square, and 0.64 at worst), and the change from one channel to another 0.13 eV off, while three monolayer transistors' electron barriers (Xing et al. and Liu et al.) were 0.16 to 0.63 eV under the calculated ones. The change from one contact to another is much less sure: in those spectra it was 0.23 eV off, no better than predicting no change (0.20), and in devices, mostly of thicker flakes that were calculated as one sheet, it was 0.34 eV off against 0.42, a gain that rests on one laboratory's series, with only 5 of 14 large calculated changes measured at half their size or more. One more measured contact gave no result, as its relaxation didn't settle. A later comparison, with one spectrum each of MoSSe, WSSe, PtTe₂, phosphorene, arsenene and PbI₂ (such as that of Sakano et al.), was worse: their hole barriers were 0.38 eV off (0.73 for phosphorene), and a change of channel 0.41 eV, against 0.73 for predicting none. Beyond those, only the dichalcogenides of Mo and W, PtSe₂, InSe and GaSe were compared. The other properties, the metallic compounds and most of the other contacts weren't.", "properties": {"electron barrier": {"bar": "missed, with an error of 0.23 eV in a change of contact in spectra, against 0.20 for predicting no change, though it met the bar in devices and, over all the spectra, for a change of channel", "least_change_taken_as_resolved": "0.45 eV"}, "hole barrier": {"bar": "missed, with an error of 0.23 eV in a change of contact in spectra, against 0.20 for predicting no change, though it met the bar in devices and, over all the spectra, for a change of channel", "least_change_taken_as_resolved": "0.45 eV"}}, "failed": {"a barrier's change between two contacts, against spectra": "an error in a change of 0.23 eV, against a bar of 0.40 and 0.20 for predicting no change, though it beat that against devices"}}, "limits": "This is an ideal, clean and static contact to an undoped sheet, unlike a metal that is evaporated straight onto one. The free sheet's edges are moved rigidly, which leaves out the contact's screening of the gap and the mixing of their states. Barriers read from transistors can be far lower. Only pure Fe, Co and Ni have spin, and no charge density wave is looked for, though a contact's free top layer can relax into one. The sheet can shift one thin slab's work function by up to about 0.3 eV.", "definitions": "The electron barrier is the sheet's conduction edge less the Fermi level, and the hole barrier the Fermi level less its valence edge. The spacing is between the two facing planes of atoms. The work of separation parts the two without letting either relax.", "free_sheet": {"structure": "puckered", "lattice_A": [3.959, 4.351], "ionisation_energy_eV": 5.134, "electron_affinity_eV": 2.996}, "values": {"electron_barrier_eV": 1.405, "hole_barrier_eV": 0.733, "work_function_of_slab_underside_eV": 4.639, "vacuum_level_change_on_adding_sheet_eV": -0.126, "rigid_work_of_separation_J_per_m2": 0.607, "spacing_between_outer_planes_A": 2.953}, "cells": [{"contact_thickness": "5 planes", "contact_strains": [0.0042, -0.0105], "area_A2": 120.58, "weight": 0.5, "values": {"electron_barrier_eV": 1.439, "hole_barrier_eV": 0.699, "work_function_of_slab_underside_eV": 4.666, "vacuum_level_change_on_adding_sheet_eV": -0.121, "rigid_work_of_separation_J_per_m2": 0.606, "spacing_between_outer_planes_A": 2.955}, "largest_force_eV_per_A": 0.031, "structure_from_learned_potential": {"cell_A": [[3.959, 8.701, 0.0], [-11.878, 4.351, 0.0], [0.0, 0.0, 28.665]], "symbols": ["Sn", "Sn", "S", "S", "Sn", "Sn", "S", "S", "Sn", "Sn", "S", "S", "Sn", "Sn", "S", "S", "Sn", "Sn", "S", "S", "Sn", "Sn", "S", "S", "Sn", "Sn", "S", "S", "Ti", "Ti", "Ti", "Ti", "Ti", "Ti", "Ti", "Ti", "Ti", "Ti", "Ti", "Ti", "Ti", "C", "C", "C", "C", "C", "C", "C", "C", "C", "C", "C", "C", "C", "Ti", "Ti", "Ti", "Ti", "Ti", "Ti", "Ti", "Ti", "Ti", "Ti", "Ti", "Ti", "Ti", "C", "C", "C", "C", "C", "C", "C", "C", "C", "C", "C", "C", "C", "Ti", "Ti", "Ti", "Ti", "Ti", "Ti", "Ti", "Ti", "Ti", "Ti", "Ti", "Ti", "Ti", "C", "C", "C", "C", "C", "C", "C", "C", "C", "C", "C", "C", "C", "Ti", "Ti", "Ti", "Ti", "Ti", "Ti", "Ti", "Ti", "Ti", "Ti", "Ti", "Ti", "Ti", "C", "C", "C", "C", "C", "C", "C", "C", "C", "C", "C", "C", "C", "Ti", "Ti", "Ti", "Ti", "Ti", "Ti", "Ti", "Ti", "Ti", "Ti", "Ti", "Ti", "Ti", "C", "C", "C", "C", "C", "C", "C", "C", "C", "C", "C", "C", "C"], "positions_A": [[-9.97, 11.548, 18.242], [-8.029, 13.387, 21.406], [-9.994, 11.697, 21.297], [-8.062, 13.794, 18.718], [-10.04, 15.654, 18.496], [-7.977, 17.87, 21.35], [-9.976, 16.002, 21.115], [-8.002, 18.133, 18.799], [-6.138, 11.456, 18.218], [-4.116, 13.405, 21.489], [-6.035, 11.67, 21.28], [-4.085, 13.783, 18.909], [-6.043, 15.578, 18.477], [-4.101, 18.004, 21.104], [-6.005, 16.122, 21.037], [-4.124, 18.394, 18.49], [-2.132, 6.639, 18.506], [-0.098, 9.068, 21.371], [-2.117, 7.367, 20.934], [-0.117, 9.524, 18.799], [-2.082, 11.309, 18.485], [-0.099, 13.285, 21.665], [-2.13, 11.643, 21.107], [-0.11, 13.666, 19.172], [-2.022, 15.312, 18.467], [-0.185, 17.923, 21.172], [-2.146, 16.17, 20.849], [-0.106, 18.306, 18.623], [0.878, 9.051, 15.634], [0.582, 6.004, 15.613], [0.308, 3.031, 15.603], [-0.009, 0.04, 15.684], [-2.13, 9.366, 15.603], [-2.446, 6.37, 15.614], [-2.736, 3.357, 15.617], [-5.136, 9.685, 15.634], [-5.487, 6.698, 15.618], [-5.78, 3.68, 15.626], [-8.214, 10.003, 15.72], [-8.53, 7.027, 15.601], [-8.805, 4.034, 15.619], [-10.202, 5.684, 15.707], [-6.537, 11.37, 15.819], [-6.849, 8.365, 15.681], [-7.159, 5.354, 15.691], [-1.374, 1.67, 15.699], [2.279, 7.36, 15.835], [1.969, 4.356, 15.675], [-4.414, 2.007, 15.692], [-0.756, 7.697, 15.685], [-1.071, 4.69, 15.682], [-3.505, 11.048, 15.682], [-3.807, 8.03, 15.668], [-4.111, 5.024, 15.716], [-1.37, 1.673, 13.518], [2.284, 7.363, 13.518], [1.98, 4.351, 13.518], [-10.203, 5.689, 13.518], [-4.416, 2.008, 13.518], [-0.761, 7.697, 13.518], [-1.066, 4.685, 13.518], [-3.502, 11.044, 13.518], [-3.807, 8.032, 13.518], [-4.112, 5.02, 13.518], [-6.548, 11.379, 13.518], [-6.853, 8.367, 13.518], [-7.157, 5.355, 13.518], [-8.528, 7.028, 13.541], [-8.832, 4.016, 13.541], [-5.178, 9.705, 13.541], [-5.482, 6.693, 13.541], [0.305, 3.012, 13.541], [0.0, 0.0, 13.541], [-8.223, 10.04, 13.541], [-2.741, 3.347, 13.541], [0.914, 9.036, 13.541], [0.609, 6.024, 13.541], [-5.787, 3.681, 13.541], [-2.132, 9.371, 13.541], [-2.436, 6.359, 13.541], [0.305, 3.012, 11.354], [0.0, 0.0, 11.354], [-8.223, 10.04, 11.354], [-8.528, 7.028, 11.354], [-2.741, 3.347, 11.354], [0.914, 9.036, 11.354], [0.609, 6.024, 11.354], [-5.787, 3.681, 11.354], [-2.132, 9.371, 11.354], [-2.436, 6.359, 11.354], [-8.832, 4.016, 11.354], [-5.178, 9.705, 11.354], [-5.482, 6.693, 11.354], [-6.853, 8.367, 11.357], [-7.157, 5.355, 11.357], [-3.502, 11.044, 11.357], [-3.807, 8.032, 11.357], [1.98, 4.351, 11.357], [-10.203, 5.689, 11.357], [-6.548, 11.379, 11.357], [-1.066, 4.685, 11.357], [-1.37, 1.673, 11.357], [2.284, 7.363, 11.357], [-4.112, 5.02, 11.357], [-4.416, 2.008, 11.357], [-0.761, 7.697, 11.357], [1.98, 4.351, 9.198], [-10.203, 5.689, 9.198], [-6.548, 11.379, 9.198], [-6.853, 8.367, 9.198], [-1.066, 4.685, 9.198], [-1.37, 1.673, 9.198], [2.284, 7.363, 9.198], [-4.112, 5.02, 9.198], [-4.416, 2.008, 9.198], [-0.761, 7.697, 9.198], [-7.157, 5.355, 9.198], [-3.502, 11.044, 9.198], [-3.807, 8.032, 9.198], [-5.178, 9.705, 9.186], [-5.482, 6.693, 9.186], [-5.787, 3.681, 9.186], [-2.132, 9.371, 9.186], [-8.223, 10.04, 9.186], [-8.528, 7.028, 9.186], [-8.832, 4.016, 9.186], [0.609, 6.024, 9.186], [0.305, 3.012, 9.186], [-11.878, 4.351, 9.186], [-2.436, 6.359, 9.186], [-2.741, 3.347, 9.186], [0.914, 9.036, 9.186], [-8.223, 10.04, 7.101], [-8.528, 7.028, 7.101], [-8.832, 4.016, 7.101], [-5.178, 9.705, 7.101], [0.609, 6.024, 7.101], [0.305, 3.012, 7.101], [0.0, 0.0, 7.101], [-2.436, 6.359, 7.101], [-2.741, 3.347, 7.101], [0.914, 9.036, 7.101], [-5.482, 6.693, 7.101], [-5.787, 3.681, 7.101], [-2.132, 9.371, 7.101], [-3.502, 11.044, 7.0], [-3.807, 8.032, 7.0], [-4.112, 5.02, 7.0], [-4.416, 2.008, 7.0], [-6.548, 11.379, 7.0], [-6.853, 8.367, 7.0], [-7.157, 5.355, 7.0], [2.284, 7.363, 7.0], [-9.898, 8.701, 7.0], [-10.203, 5.689, 7.0], [-0.761, 7.697, 7.0], [-1.066, 4.685, 7.0], [-1.37, 1.673, 7.0]]}, "structure_after_dft": {"cell_A": [[3.959, 8.701, 0.0], [-11.878, 4.351, 0.0], [0.0, 0.0, 28.665]], "symbols": ["Sn", "Sn", "S", "S", "Sn", "Sn", "S", "S", "Sn", "Sn", "S", "S", "Sn", "Sn", "S", "S", "Sn", "Sn", "S", "S", "Sn", "Sn", "S", "S", "Sn", "Sn", "S", "S", "Ti", "Ti", "Ti", "Ti", "Ti", "Ti", "Ti", "Ti", "Ti", "Ti", "Ti", "Ti", "Ti", "C", "C", "C", "C", "C", "C", "C", "C", "C", "C", "C", "C", "C", "Ti", "Ti", "Ti", "Ti", "Ti", "Ti", "Ti", "Ti", "Ti", "Ti", "Ti", "Ti", "Ti", "C", "C", "C", "C", "C", "C", "C", "C", "C", "C", "C", "C", "C", "Ti", "Ti", "Ti", "Ti", "Ti", "Ti", "Ti", "Ti", "Ti", "Ti", "Ti", "Ti", "Ti", "C", "C", "C", "C", "C", "C", "C", "C", "C", "C", "C", "C", "C", "Ti", "Ti", "Ti", "Ti", "Ti", "Ti", "Ti", "Ti", "Ti", "Ti", "Ti", "Ti", "Ti", "C", "C", "C", "C", "C", "C", "C", "C", "C", "C", "C", "C", "C", "Ti", "Ti", "Ti", "Ti", "Ti", "Ti", "Ti", "Ti", "Ti", "Ti", "Ti", "Ti", "Ti", "C", "C", "C", "C", "C", "C", "C", "C", "C", "C", "C", "C", "C"], "positions_A": [[-10.0, 11.494, 18.637], [-7.986, 13.544, 21.497], [-9.947, 11.796, 21.31], [-8.025, 13.928, 18.851], [-10.037, 15.705, 18.566], [-7.97, 17.846, 21.527], [-9.943, 16.054, 21.162], [-7.952, 18.216, 18.971], [-5.949, 11.506, 18.568], [-4.024, 13.511, 21.63], [-6.003, 11.781, 21.23], [-3.996, 13.939, 19.086], [-5.976, 15.679, 18.613], [-4.006, 18.005, 21.306], [-5.961, 16.165, 21.154], [-4.003, 18.464, 18.686], [-2.08, 6.785, 18.624], [-0.081, 9.172, 21.518], [-2.045, 7.421, 21.095], [-0.112, 9.582, 18.938], [-2.027, 11.417, 18.576], [-0.056, 13.374, 21.749], [-2.075, 11.734, 21.174], [-0.06, 13.812, 19.257], [-1.95, 15.5, 18.596], [-0.053, 17.932, 21.403], [-2.054, 16.216, 21.03], [-0.025, 18.346, 18.837], [0.898, 9.037, 15.594], [0.604, 6.016, 15.588], [0.31, 3.021, 15.572], [-0.006, 0.016, 15.612], [-2.134, 9.366, 15.574], [-2.439, 6.369, 15.6], [-2.733, 3.351, 15.607], [-5.16, 9.694, 15.586], [-5.491, 6.7, 15.604], [-5.786, 3.676, 15.616], [-8.213, 10.027, 15.636], [-8.537, 7.026, 15.581], [-8.834, 4.016, 15.597], [-10.203, 5.687, 15.685], [-6.547, 11.369, 15.712], [-6.855, 8.362, 15.671], [-7.164, 5.354, 15.693], [-1.37, 1.673, 15.69], [2.287, 7.361, 15.727], [1.972, 4.354, 15.668], [-4.415, 2.003, 15.687], [-0.754, 7.701, 15.672], [-1.062, 4.689, 15.68], [-3.505, 11.038, 15.681], [-3.806, 8.034, 15.664], [-4.11, 5.022, 15.705], [-1.37, 1.673, 13.481], [2.284, 7.363, 13.481], [1.98, 4.351, 13.481], [-10.203, 5.689, 13.481], [-4.416, 2.008, 13.481], [-0.761, 7.697, 13.481], [-1.066, 4.685, 13.481], [-3.502, 11.044, 13.481], [-3.807, 8.032, 13.481], [-4.112, 5.02, 13.481], [-6.548, 11.379, 13.481], [-6.853, 8.367, 13.481], [-7.157, 5.355, 13.481], [-8.528, 7.028, 13.508], [-8.832, 4.016, 13.508], [-5.178, 9.705, 13.508], [-5.482, 6.693, 13.508], [0.305, 3.012, 13.508], [0.0, 0.0, 13.508], [-8.223, 10.04, 13.508], [-2.741, 3.347, 13.508], [0.914, 9.036, 13.508], [0.609, 6.024, 13.508], [-5.787, 3.681, 13.508], [-2.132, 9.371, 13.508], [-2.436, 6.359, 13.508], [0.305, 3.012, 11.334], [0.0, 0.0, 11.334], [-8.223, 10.04, 11.334], [-8.528, 7.028, 11.334], [-2.741, 3.347, 11.334], [0.914, 9.036, 11.334], [0.609, 6.024, 11.334], [-5.787, 3.681, 11.334], [-2.132, 9.371, 11.334], [-2.436, 6.359, 11.334], [-8.832, 4.016, 11.334], [-5.178, 9.705, 11.334], [-5.482, 6.693, 11.334], [-6.853, 8.367, 11.333], [-7.157, 5.355, 11.333], [-3.502, 11.044, 11.333], [-3.807, 8.032, 11.333], [1.98, 4.351, 11.333], [-10.203, 5.689, 11.333], [-6.548, 11.379, 11.333], [-1.066, 4.685, 11.333], [-1.37, 1.673, 11.333], [2.284, 7.363, 11.333], [-4.112, 5.02, 11.333], [-4.416, 2.008, 11.333], [-0.761, 7.697, 11.333], [1.98, 4.351, 9.188], [-10.203, 5.689, 9.188], [-6.548, 11.379, 9.188], [-6.853, 8.367, 9.188], [-1.066, 4.685, 9.188], [-1.37, 1.673, 9.188], [2.284, 7.363, 9.188], [-4.112, 5.02, 9.188], [-4.416, 2.008, 9.188], [-0.761, 7.697, 9.188], [-7.157, 5.355, 9.188], [-3.502, 11.044, 9.188], [-3.807, 8.032, 9.188], [-5.178, 9.705, 9.16], [-5.482, 6.693, 9.16], [-5.787, 3.681, 9.16], [-2.132, 9.371, 9.16], [-8.223, 10.04, 9.16], [-8.528, 7.028, 9.16], [-8.832, 4.016, 9.16], [0.609, 6.024, 9.16], [0.305, 3.012, 9.16], [-11.878, 4.351, 9.16], [-2.436, 6.359, 9.16], [-2.741, 3.347, 9.16], [0.914, 9.036, 9.16], [-8.223, 10.04, 7.079], [-8.528, 7.028, 7.079], [-8.832, 4.016, 7.079], [-5.178, 9.705, 7.079], [0.609, 6.024, 7.079], [0.305, 3.012, 7.079], [0.0, 0.0, 7.079], [-2.436, 6.359, 7.079], [-2.741, 3.347, 7.079], [0.914, 9.036, 7.079], [-5.482, 6.693, 7.079], [-5.787, 3.681, 7.079], [-2.132, 9.371, 7.079], [-3.502, 11.044, 6.975], [-3.807, 8.032, 6.975], [-4.112, 5.02, 6.975], [-4.416, 2.008, 6.975], [-6.548, 11.379, 6.975], [-6.853, 8.367, 6.975], [-7.157, 5.355, 6.975], [2.284, 7.363, 6.975], [-9.898, 8.701, 6.975], [-10.203, 5.689, 6.975], [-0.761, 7.697, 6.975], [-1.066, 4.685, 6.975], [-1.37, 1.673, 6.975]]}}, {"contact_thickness": "6 planes", "contact_strains": [0.0042, -0.0105], "area_A2": 120.58, "weight": 0.5, "values": {"electron_barrier_eV": 1.372, "hole_barrier_eV": 0.766, "work_function_of_slab_underside_eV": 4.612, "vacuum_level_change_on_adding_sheet_eV": -0.13, "rigid_work_of_separation_J_per_m2": 0.607, "spacing_between_outer_planes_A": 2.951}, "largest_force_eV_per_A": 0.038, "structure_from_learned_potential": {"cell_A": [[3.959, 8.701, 0.0], [-11.878, 4.351, 0.0], [0.0, 0.0, 30.842]], "symbols": ["Sn", "Sn", "S", "S", "Sn", "Sn", "S", "S", "Sn", "Sn", "S", "S", "Sn", "Sn", "S", "S", "Sn", "Sn", "S", "S", "Sn", "Sn", "S", "S", "Sn", "Sn", "S", "S", "Ti", "Ti", "Ti", "Ti", "Ti", "Ti", "Ti", "Ti", "Ti", "Ti", "Ti", "Ti", "Ti", "C", "C", "C", "C", "C", "C", "C", "C", "C", "C", "C", "C", "C", "Ti", "Ti", "Ti", "Ti", "Ti", "Ti", "Ti", "Ti", "Ti", "Ti", "Ti", "Ti", "Ti", "C", "C", "C", "C", "C", "C", "C", "C", "C", "C", "C", "C", "C", "Ti", "Ti", "Ti", "Ti", "Ti", "Ti", "Ti", "Ti", "Ti", "Ti", "Ti", "Ti", "Ti", "C", "C", "C", "C", "C", "C", "C", "C", "C", "C", "C", "C", "C", "Ti", "Ti", "Ti", "Ti", "Ti", "Ti", "Ti", "Ti", "Ti", "Ti", "Ti", "Ti", "Ti", "C", "C", "C", "C", "C", "C", "C", "C", "C", "C", "C", "C", "C", "Ti", "Ti", "Ti", "Ti", "Ti", "Ti", "Ti", "Ti", "Ti", "Ti", "Ti", "Ti", "Ti", "C", "C", "C", "C", "C", "C", "C", "C", "C", "C", "C", "C", "C", "Ti", "Ti", "Ti", "Ti", "Ti", "Ti", "Ti", "Ti", "Ti", "Ti", "Ti", "Ti", "Ti", "C", "C", "C", "C", "C", "C", "C", "C", "C", "C", "C", "C", "C"], "positions_A": [[-14.26, 12.644, 20.665], [-12.275, 14.617, 23.842], [-14.304, 12.973, 23.291], [-12.289, 14.999, 21.349], [-14.199, 16.647, 20.647], [-12.356, 19.252, 23.355], [-14.32, 17.502, 23.03], [-12.281, 19.639, 20.806], [-10.33, 12.637, 20.666], [-8.276, 14.845, 23.529], [-10.274, 12.984, 23.29], [-8.302, 15.114, 20.977], [-10.35, 16.671, 20.681], [-8.308, 19.106, 23.539], [-10.328, 17.404, 23.107], [-8.327, 19.561, 20.967], [-6.438, 8.438, 20.401], [-4.414, 10.382, 23.676], [-6.334, 8.649, 23.463], [-4.378, 10.76, 21.096], [-6.332, 12.554, 20.655], [-4.397, 14.987, 23.283], [-6.302, 13.103, 23.216], [-4.423, 15.375, 20.668], [-6.313, 17.229, 20.42], [-4.366, 19.073, 23.584], [-6.328, 17.382, 23.471], [-4.396, 19.478, 20.894], [0.918, 9.047, 17.794], [0.573, 6.039, 17.813], [0.278, 2.992, 17.79], [0.003, 0.02, 17.781], [-2.125, 9.369, 17.804], [-2.434, 6.354, 17.781], [-2.75, 3.358, 17.791], [-5.15, 9.723, 17.797], [-5.441, 6.673, 17.81], [-5.792, 3.686, 17.796], [-8.232, 10.08, 17.863], [-8.518, 6.99, 17.897], [-8.834, 4.015, 17.779], [-10.213, 5.695, 17.854], [-6.548, 11.373, 17.886], [-6.842, 8.358, 18.0], [-7.153, 5.353, 17.858], [-1.375, 1.679, 17.86], [2.28, 7.358, 17.88], [1.974, 4.347, 18.014], [-4.415, 2.012, 17.893], [-0.759, 7.696, 17.869], [-1.061, 4.685, 17.863], [-3.505, 11.044, 17.87], [-3.809, 8.035, 17.861], [-4.112, 5.017, 17.847], [-1.37, 1.673, 15.694], [2.284, 7.363, 15.694], [1.98, 4.351, 15.694], [-10.203, 5.689, 15.694], [-4.416, 2.008, 15.694], [-0.761, 7.697, 15.694], [-1.066, 4.685, 15.694], [-3.502, 11.044, 15.694], [-3.807, 8.032, 15.694], [-4.112, 5.02, 15.694], [-6.548, 11.379, 15.694], [-6.853, 8.367, 15.694], [-7.157, 5.355, 15.694], [-8.528, 7.028, 15.72], [-8.832, 4.016, 15.72], [-5.178, 9.705, 15.72], [-5.482, 6.693, 15.72], [0.305, 3.012, 15.72], [0.0, 0.0, 15.72], [-8.223, 10.04, 15.72], [-2.741, 3.347, 15.72], [0.914, 9.036, 15.72], [0.609, 6.024, 15.72], [-5.787, 3.681, 15.72], [-2.132, 9.371, 15.72], [-2.436, 6.359, 15.72], [0.305, 3.012, 13.531], [0.0, 0.0, 13.531], [-8.223, 10.04, 13.531], [-8.528, 7.028, 13.531], [-2.741, 3.347, 13.531], [0.914, 9.036, 13.531], [0.609, 6.024, 13.531], [-5.787, 3.681, 13.531], [-2.132, 9.371, 13.531], [-2.436, 6.359, 13.531], [-8.832, 4.016, 13.531], [-5.178, 9.705, 13.531], [-5.482, 6.693, 13.531], [-6.853, 8.367, 13.539], [-7.157, 5.355, 13.539], [-3.502, 11.044, 13.539], [-3.807, 8.032, 13.539], [1.98, 4.351, 13.539], [-10.203, 5.689, 13.539], [-6.548, 11.379, 13.539], [-1.066, 4.685, 13.539], [-1.37, 1.673, 13.539], [2.284, 7.363, 13.539], [-4.112, 5.02, 13.539], [-4.416, 2.008, 13.539], [-0.761, 7.697, 13.539], [1.98, 4.351, 11.359], [-10.203, 5.689, 11.359], [-6.548, 11.379, 11.359], [-6.853, 8.367, 11.359], [-1.066, 4.685, 11.359], [-1.37, 1.673, 11.359], [2.284, 7.363, 11.359], [-4.112, 5.02, 11.359], [-4.416, 2.008, 11.359], [-0.761, 7.697, 11.359], [-7.157, 5.355, 11.359], [-3.502, 11.044, 11.359], [-3.807, 8.032, 11.359], [-5.178, 9.705, 11.355], [-5.482, 6.693, 11.355], [-5.787, 3.681, 11.355], [-2.132, 9.371, 11.355], [-8.223, 10.04, 11.355], [-8.528, 7.028, 11.355], [-8.832, 4.016, 11.355], [0.609, 6.024, 11.355], [0.305, 3.012, 11.355], [-11.878, 4.351, 11.355], [-2.436, 6.359, 11.355], [-2.741, 3.347, 11.355], [0.914, 9.036, 11.355], [-8.223, 10.04, 9.201], [-8.528, 7.028, 9.201], [-8.832, 4.016, 9.201], [-5.178, 9.705, 9.201], [0.609, 6.024, 9.201], [0.305, 3.012, 9.201], [0.0, 0.0, 9.201], [-2.436, 6.359, 9.201], [-2.741, 3.347, 9.201], [0.914, 9.036, 9.201], [-5.482, 6.693, 9.201], [-5.787, 3.681, 9.201], [-2.132, 9.371, 9.201], [-3.502, 11.044, 9.185], [-3.807, 8.032, 9.185], [-4.112, 5.02, 9.185], [-4.416, 2.008, 9.185], [-6.548, 11.379, 9.185], [-6.853, 8.367, 9.185], [-7.157, 5.355, 9.185], [2.284, 7.363, 9.185], [-9.898, 8.701, 9.185], [-10.203, 5.689, 9.185], [-0.761, 7.697, 9.185], [-1.066, 4.685, 9.185], [-1.37, 1.673, 9.185], [-6.548, 11.379, 7.101], [-6.853, 8.367, 7.101], [-7.157, 5.355, 7.101], [-3.502, 11.044, 7.101], [2.284, 7.363, 7.101], [1.98, 4.351, 7.101], [-10.203, 5.689, 7.101], [-0.761, 7.697, 7.101], [-1.066, 4.685, 7.101], [-1.37, 1.673, 7.101], [-3.807, 8.032, 7.101], [-4.112, 5.02, 7.101], [-4.416, 2.008, 7.101], [-5.787, 3.681, 7.0], [-2.132, 9.371, 7.0], [-2.436, 6.359, 7.0], [-2.741, 3.347, 7.0], [-8.832, 4.016, 7.0], [-5.178, 9.705, 7.0], [-5.482, 6.693, 7.0], [0.0, 0.0, 7.0], [-8.223, 10.04, 7.0], [-8.528, 7.028, 7.0], [0.914, 9.036, 7.0], [0.609, 6.024, 7.0], [0.305, 3.012, 7.0]]}, "structure_after_dft": {"cell_A": [[3.959, 8.701, 0.0], [-11.878, 4.351, 0.0], [0.0, 0.0, 30.842]], "symbols": ["Sn", "Sn", "S", "S", "Sn", "Sn", "S", "S", "Sn", "Sn", "S", "S", "Sn", "Sn", "S", "S", "Sn", "Sn", "S", "S", "Sn", "Sn", "S", "S", "Sn", "Sn", "S", "S", "Ti", "Ti", "Ti", "Ti", "Ti", "Ti", "Ti", "Ti", "Ti", "Ti", "Ti", "Ti", "Ti", "C", "C", "C", "C", "C", "C", "C", "C", "C", "C", "C", "C", "C", "Ti", "Ti", "Ti", "Ti", "Ti", "Ti", "Ti", "Ti", "Ti", "Ti", "Ti", "Ti", "Ti", "C", "C", "C", "C", "C", "C", "C", "C", "C", "C", "C", "C", "C", "Ti", "Ti", "Ti", "Ti", "Ti", "Ti", "Ti", "Ti", "Ti", "Ti", "Ti", "Ti", "Ti", "C", "C", "C", "C", "C", "C", "C", "C", "C", "C", "C", "C", "C", "Ti", "Ti", "Ti", "Ti", "Ti", "Ti", "Ti", "Ti", "Ti", "Ti", "Ti", "Ti", "Ti", "C", "C", "C", "C", "C", "C", "C", "C", "C", "C", "C", "C", "C", "Ti", "Ti", "Ti", "Ti", "Ti", "Ti", "Ti", "Ti", "Ti", "Ti", "Ti", "Ti", "Ti", "C", "C", "C", "C", "C", "C", "C", "C", "C", "C", "C", "C", "C", "Ti", "Ti", "Ti", "Ti", "Ti", "Ti", "Ti", "Ti", "Ti", "Ti", "Ti", "Ti", "Ti", "C", "C", "C", "C", "C", "C", "C", "C", "C", "C", "C", "C", "C"], "positions_A": [[-14.188, 12.741, 20.747], [-12.21, 14.693, 23.919], [-14.227, 13.048, 23.35], [-12.219, 15.137, 21.427], [-14.112, 16.822, 20.773], [-12.21, 19.254, 23.579], [-14.212, 17.535, 23.21], [-12.186, 19.667, 21.011], [-10.314, 12.672, 20.73], [-8.245, 14.827, 23.684], [-10.214, 13.03, 23.329], [-8.22, 15.209, 21.122], [-10.283, 16.817, 20.793], [-8.276, 19.198, 23.681], [-10.239, 17.447, 23.266], [-8.302, 19.598, 21.095], [-6.235, 8.472, 20.748], [-4.3, 10.475, 23.807], [-6.284, 8.749, 23.408], [-4.274, 10.899, 21.264], [-6.244, 12.649, 20.781], [-4.286, 14.968, 23.494], [-6.243, 13.135, 23.322], [-4.283, 15.428, 20.874], [-6.314, 17.164, 20.815], [-4.304, 19.222, 23.663], [-6.263, 17.473, 23.478], [-4.339, 19.602, 21.011], [0.922, 9.04, 17.779], [0.592, 6.025, 17.77], [0.299, 3.003, 17.763], [0.005, 0.009, 17.744], [-2.132, 9.364, 17.788], [-2.439, 6.354, 17.745], [-2.743, 3.357, 17.772], [-5.178, 9.705, 17.769], [-5.464, 6.682, 17.759], [-5.795, 3.688, 17.777], [-8.227, 10.056, 17.788], [-8.517, 7.014, 17.81], [-8.842, 4.014, 17.755], [-10.21, 5.691, 17.846], [-6.548, 11.376, 17.861], [-6.851, 8.358, 17.893], [-7.159, 5.35, 17.85], [-1.367, 1.677, 17.856], [2.285, 7.362, 17.869], [1.98, 4.347, 17.917], [-4.415, 2.009, 17.884], [-0.76, 7.692, 17.864], [-1.06, 4.688, 17.85], [-3.51, 11.043, 17.872], [-3.808, 8.026, 17.857], [-4.111, 5.022, 17.841], [-1.37, 1.673, 15.653], [2.284, 7.363, 15.653], [1.98, 4.351, 15.653], [-10.203, 5.689, 15.653], [-4.416, 2.008, 15.653], [-0.761, 7.697, 15.653], [-1.066, 4.685, 15.653], [-3.502, 11.044, 15.653], [-3.807, 8.032, 15.653], [-4.112, 5.02, 15.653], [-6.548, 11.379, 15.653], [-6.853, 8.367, 15.653], [-7.157, 5.355, 15.653], [-8.528, 7.028, 15.684], [-8.832, 4.016, 15.684], [-5.178, 9.705, 15.684], [-5.482, 6.693, 15.684], [0.305, 3.012, 15.684], [0.0, 0.0, 15.684], [-8.223, 10.04, 15.684], [-2.741, 3.347, 15.684], [0.914, 9.036, 15.684], [0.609, 6.024, 15.684], [-5.787, 3.681, 15.684], [-2.132, 9.371, 15.684], [-2.436, 6.359, 15.684], [0.305, 3.012, 13.506], [0.0, 0.0, 13.506], [-8.223, 10.04, 13.506], [-8.528, 7.028, 13.506], [-2.741, 3.347, 13.506], [0.914, 9.036, 13.506], [0.609, 6.024, 13.506], [-5.787, 3.681, 13.506], [-2.132, 9.371, 13.506], [-2.436, 6.359, 13.506], [-8.832, 4.016, 13.506], [-5.178, 9.705, 13.506], [-5.482, 6.693, 13.506], [-6.853, 8.367, 13.518], [-7.157, 5.355, 13.518], [-3.502, 11.044, 13.518], [-3.807, 8.032, 13.518], [1.98, 4.351, 13.518], [-10.203, 5.689, 13.518], [-6.548, 11.379, 13.518], [-1.066, 4.685, 13.518], [-1.37, 1.673, 13.518], [2.284, 7.363, 13.518], [-4.112, 5.02, 13.518], [-4.416, 2.008, 13.518], [-0.761, 7.697, 13.518], [1.98, 4.351, 11.352], [-10.203, 5.689, 11.352], [-6.548, 11.379, 11.352], [-6.853, 8.367, 11.352], [-1.066, 4.685, 11.352], [-1.37, 1.673, 11.352], [2.284, 7.363, 11.352], [-4.112, 5.02, 11.352], [-4.416, 2.008, 11.352], [-0.761, 7.697, 11.352], [-7.157, 5.355, 11.352], [-3.502, 11.044, 11.352], [-3.807, 8.032, 11.352], [-5.178, 9.705, 11.338], [-5.482, 6.693, 11.338], [-5.787, 3.681, 11.338], [-2.132, 9.371, 11.338], [-8.223, 10.04, 11.338], [-8.528, 7.028, 11.338], [-8.832, 4.016, 11.338], [0.609, 6.024, 11.338], [0.305, 3.012, 11.338], [-11.878, 4.351, 11.338], [-2.436, 6.359, 11.338], [-2.741, 3.347, 11.338], [0.914, 9.036, 11.338], [-8.223, 10.04, 9.206], [-8.528, 7.028, 9.206], [-8.832, 4.016, 9.206], [-5.178, 9.705, 9.206], [0.609, 6.024, 9.206], [0.305, 3.012, 9.206], [0.0, 0.0, 9.206], [-2.436, 6.359, 9.206], [-2.741, 3.347, 9.206], [0.914, 9.036, 9.206], [-5.482, 6.693, 9.206], [-5.787, 3.681, 9.206], [-2.132, 9.371, 9.206], [-3.502, 11.044, 9.174], [-3.807, 8.032, 9.174], [-4.112, 5.02, 9.174], [-4.416, 2.008, 9.174], [-6.548, 11.379, 9.174], [-6.853, 8.367, 9.174], [-7.157, 5.355, 9.174], [2.284, 7.363, 9.174], [-9.898, 8.701, 9.174], [-10.203, 5.689, 9.174], [-0.761, 7.697, 9.174], [-1.066, 4.685, 9.174], [-1.37, 1.673, 9.174], [-6.548, 11.379, 7.095], [-6.853, 8.367, 7.095], [-7.157, 5.355, 7.095], [-3.502, 11.044, 7.095], [2.284, 7.363, 7.095], [1.98, 4.351, 7.095], [-10.203, 5.689, 7.095], [-0.761, 7.697, 7.095], [-1.066, 4.685, 7.095], [-1.37, 1.673, 7.095], [-3.807, 8.032, 7.095], [-4.112, 5.02, 7.095], [-4.416, 2.008, 7.095], [-5.787, 3.681, 6.988], [-2.132, 9.371, 6.988], [-2.436, 6.359, 6.988], [-2.741, 3.347, 6.988], [-8.832, 4.016, 6.988], [-5.178, 9.705, 6.988], [-5.482, 6.693, 6.988], [0.0, 0.0, 6.988], [-8.223, 10.04, 6.988], [-8.528, 7.028, 6.988], [0.914, 9.036, 6.988], [0.609, 6.024, 6.988], [0.305, 3.012, 6.988]]}}], "run_times": ["starting structure from the learned potential PET-MAD, 2 runs (158 to 184 atoms): 87 to 104 s each on 16 vCPUs (Intel Xeon).", "r²SCAN+rVV10 relaxation in our DFT code, 2 runs (158 to 184 atoms): 632 to 2,902 s each on 60 vCPUs (AMD EPYC, Intel Xeon).", "r²SCAN+rVV10 single point in our DFT code, 2 runs (158 to 184 atoms): 228 to 614 s each on 60 vCPUs (Intel Xeon).", "r²SCAN+rVV10 single points on the whole and its two parts in our DFT code, 2 runs (158 to 184 atoms): 238 to 586 s each on 60 vCPUs (AMD EPYC)."]}